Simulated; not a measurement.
{"material": "amorphous Y₀.₇B₀.₃O₁.₀₉N₀.₂₇ on 4H-SiC", "family": "amorphous insulators on GaN and silicon carbide", "design": {"channel": "4H-SiC", "host": "Y", "guest": "B", "share": 0.3, "nitrogen": 0.2}, "what": "one periodic stack of amorphous Y₀.₇B₀.₃O₁.₀₉N₀.₂₇ and 4H-SiC(0001), with two interfaces", "formula": "Y31B13C120H24N14O57Si120", "method": "Quenched from the melt with the learned potential PET-MAD, and partly relaxed in r²SCAN with the channel's inner planes held. The barriers use this stack's line-up, HSE06 edges for the channel, and dielectric-dependent PBE0 edges for the vibrating glass. The channel is two mirrored halves, whose backs are capped with hydrogen and face each other across a gap.", "check_against_measurements": {"summary": "Barriers for holes were compared with 18 photoemission values from three groups, mostly of simple oxides on GaN. A change of insulator within one group's values was 0.63 eV off, against 1.03 eV for predicting no change, but among the metal oxides alone it was hardly better than predicting no change. Barriers for electrons failed the same check (1.6 eV off, no better than no change), and oxynitrides, the interface's own dipole and the other properties are unchecked.", "properties": {"barrier for holes": {"bar": "missed, with an error in a change of 0.63 eV, where 0.5 was allowed and predicting no change gives 1.03", "least_change_taken_as_resolved": "0.65 eV"}}, "failed": {"barrier for electrons": "an error in a change of 1.63 eV, against a bar of 0.50 and 1.60 for predicting no change"}}, "known_limit": "Against 12 measured cases on GaN and SiC, ten of this method's conduction edges were within about 0.8 eV, as often high as low. MgO's was about 3 eV too low, and that of an oxide of Al and Ti 1.5 eV too high. So a change in the barrier for electrons between insulators was no better than predicting none.", "caveats": ["By our own rule, a cell is partly crystallised if its cations' strongest Bragg peak is over half a perfect crystal's. Glassy ones have 0.15 to 0.4 of it, and some lie between.", "The hybrid's gaps of these glasses can miss those of real films by about 2 eV either way. Silica's is 9.9 eV against a measured 8.9 (Afanas'ev and Stesmans, 2000), and MgO's barriers on GaN are 2.3 eV for holes and 0.1 for electrons, against a measured 1.2 and 2.8 (Supardan and colleagues, 2019)."], "quench_ps": 13.8, "partly_crystallised": false, "strongest_bragg_peak_of_the_cations": 0.21, "barriers_ev": {"electrons": 0.922, "holes": 1.061}, "r2scan_gap_at_one_k_point_ev": 1.525, "largest_force_left_ev_angstrom": 0.095, "structure_from_learned_potential": {"lattice_angstrom": [[9.228, 5.328, 0.0], [-9.228, 5.328, 0.0], [0.0, 0.0, 45.451]], "sites_fractional": [["Si", 0.9992, 0.5081, 0.6047], ["Si", 0.1678, 0.8425, 0.6029], ["Si", 0.9993, 0.0025, 0.6], ["Si", 0.1655, 0.3377, 0.6037], ["Si", 0.3322, 0.6713, 0.6043], ["Si", 0.3379, 0.172, 0.6049], ["Si", 0.5046, 0.5123, 0.6016], ["Si", 0.6729, 0.8386, 0.6008], ["Si", 0.5045, 0.0034, 0.6055], ["Si", 0.6667, 0.341, 0.6044], ["Si", 0.8377, 0.677, 0.6011], ["Si", 0.8326, 0.1684, 0.6041], ["C", 0.1668, 0.6722, 0.5901], ["C", 0.3386, 0.0061, 0.5901], ["C", 0.1691, 0.1711, 0.5904], ["C", 0.3332, 0.5045, 0.5898], ["C", 0.502, 0.8361, 0.5903], ["C", 0.5006, 0.3408, 0.5903], ["C", 0.6702, 0.6717, 0.5873], ["C", 0.8347, 0.0062, 0.5879], ["C", 0.6679, 0.1724, 0.5906], ["C", 0.8336, 0.5063, 0.59], ["C", 0.0024, 0.8386, 0.5872], ["C", 0.9988, 0.3384, 0.5905], ["Si", 0.1666, 0.6674, 0.5481], ["Si", 0.3347, 0.0012, 0.5482], ["Si", 0.1676, 0.1676, 0.5479], ["Si", 0.333, 0.5007, 0.5477], ["Si", 0.4998, 0.8339, 0.548], ["Si", 0.4999, 0.3342, 0.548], ["Si", 0.6671, 0.667, 0.5465], ["Si", 0.8332, 0.0013, 0.5468], ["Si", 0.6667, 0.1676, 0.5484], ["Si", 0.8334, 0.5008, 0.5478], ["Si", 0.0005, 0.8338, 0.5465], ["Si", 0.9995, 0.3343, 0.5482], ["C", 0.1667, 0.5, 0.5338], ["C", 0.3333, 0.8333, 0.5338], ["C", 0.1667, 1.0, 0.5338], ["C", 0.3333, 0.3333, 0.5338], ["C", 0.5, 0.6667, 0.5338], ["C", 0.5, 0.1667, 0.5338], ["C", 0.6667, 0.5, 0.5338], ["C", 0.8333, 0.8333, 0.5338], ["C", 0.6667, 1.0, 0.5338], ["C", 0.8333, 0.3333, 0.5338], ["C", 0.0, 0.6667, 0.5338], ["C", 0.0, 0.1667, 0.5338], ["Si", 0.1667, 0.5, 0.4921], ["Si", 0.3333, 0.8333, 0.4921], ["Si", 0.1667, 1.0, 0.4921], ["Si", 0.3333, 0.3333, 0.4921], ["Si", 0.5, 0.6667, 0.4921], ["Si", 0.5, 0.1667, 0.4921], ["Si", 0.6667, 0.5, 0.4921], ["Si", 0.8333, 0.8333, 0.4921], ["Si", 0.6667, 1.0, 0.4921], ["Si", 0.8333, 0.3333, 0.4921], ["Si", 0.0, 0.6667, 0.4921], ["Si", 0.0, 0.1667, 0.4921], ["C", 0.1667, 0.6667, 0.4783], ["C", 0.3333, 0.0, 0.4783], ["C", 0.1667, 0.1667, 0.4783], ["C", 0.3333, 0.5, 0.4783], ["C", 0.5, 0.8333, 0.4783], ["C", 0.5, 0.3333, 0.4783], ["C", 0.6667, 0.6667, 0.4783], ["C", 0.8333, 0.0, 0.4783], ["C", 0.6667, 0.1667, 0.4783], ["C", 0.8333, 0.5, 0.4783], ["C", 0.0, 0.8333, 0.4783], ["C", 0.0, 0.3333, 0.4783], ["Si", 0.1667, 0.6667, 0.4367], ["Si", 0.3333, 0.0, 0.4367], ["Si", 0.1667, 0.1667, 0.4367], ["Si", 0.3333, 0.5, 0.4367], ["Si", 0.5, 0.8333, 0.4367], ["Si", 0.5, 0.3333, 0.4367], ["Si", 0.6667, 0.6667, 0.4367], ["Si", 0.8333, 0.0, 0.4367], ["Si", 0.6667, 0.1667, 0.4367], ["Si", 0.8333, 0.5, 0.4367], ["Si", 0.0, 0.8333, 0.4367], ["Si", 0.0, 0.3333, 0.4367], ["C", 1.0, 0.5, 0.423], ["C", 0.1667, 0.8333, 0.423], ["C", 0.0, 0.0, 0.423], ["C", 0.1667, 0.3333, 0.423], ["C", 0.3333, 0.6667, 0.423], ["C", 0.3333, 0.1667, 0.423], ["C", 0.5, 0.5, 0.423], ["C", 0.6667, 0.8333, 0.423], ["C", 0.5, 1.0, 0.423], ["C", 0.6667, 0.3333, 0.423], ["C", 0.8333, 0.6667, 0.423], ["C", 0.8333, 0.1667, 0.423], ["Si", 1.0, 0.5, 0.3813], ["Si", 0.1667, 0.8333, 0.3813], ["Si", 0.0, 0.0, 0.3813], ["Si", 0.1667, 0.3333, 0.3813], ["Si", 0.3333, 0.6667, 0.3813], ["Si", 0.3333, 0.1667, 0.3813], ["Si", 0.5, 0.5, 0.3813], ["Si", 0.6667, 0.8333, 0.3813], ["Si", 0.5, 1.0, 0.3813], ["Si", 0.6667, 0.3333, 0.3813], ["Si", 0.8333, 0.6667, 0.3813], ["Si", 0.8333, 0.1667, 0.3813], ["C", 0.1667, 0.6667, 0.3675], ["C", 0.3333, 0.0, 0.3675], ["C", 0.1667, 0.1667, 0.3675], ["C", 0.3333, 0.5, 0.3675], ["C", 0.5, 0.8333, 0.3675], ["C", 0.5, 0.3333, 0.3675], ["C", 0.6667, 0.6667, 0.3675], ["C", 0.8333, 0.0, 0.3675], ["C", 0.6667, 0.1667, 0.3675], ["C", 0.8333, 0.5, 0.3675], ["C", 0.0, 0.8333, 0.3675], ["C", 0.0, 0.3333, 0.3675], ["H", 0.1667, 0.6667, 0.3439], ["H", 0.3333, 0.0, 0.3439], ["H", 0.1667, 0.1667, 0.3439], ["H", 0.3333, 0.5, 0.3439], ["H", 0.5, 0.8333, 0.3439], ["H", 0.5, 0.3333, 0.3439], ["H", 0.6667, 0.6667, 0.3439], ["H", 0.8333, 0.0, 0.3439], ["H", 0.6667, 0.1667, 0.3439], ["H", 0.8333, 0.5, 0.3439], ["H", 0.0, 0.8333, 0.3439], ["H", 0.0, 0.3333, 0.3439], ["Si", 0.9926, 0.4922, 0.9996], ["Si", 0.1674, 0.832, 0.9999], ["Si", 0.0015, 0.9948, 0.9982], ["Si", 0.1651, 0.3298, 0.998], ["Si", 0.3348, 0.6695, 0.9976], ["Si", 0.3291, 0.1632, 0.0002], ["Si", 0.5064, 0.5061, 0.9998], ["Si", 0.6733, 0.8376, 0.9966], ["Si", 0.5012, 0.0068, 0.999], ["Si", 0.6648, 0.3336, 0.0036], ["Si", 0.8352, 0.6639, 0.9992], ["Si", 0.8294, 0.1695, 0.002], ["C", 0.1647, 0.6625, 0.0126], ["C", 0.3332, 0.9994, 0.014], ["C", 0.1648, 0.1653, 0.0137], ["C", 0.3333, 0.5007, 0.0119], ["C", 0.5023, 0.8365, 0.0117], ["C", 0.4967, 0.3333, 0.014], ["C", 0.6712, 0.6713, 0.0134], ["C", 0.8355, 0.0023, 0.0129], ["C", 0.6636, 0.1669, 0.0157], ["C", 0.8324, 0.4987, 0.0149], ["C", 0.0006, 0.8303, 0.0139], ["C", 0.0012, 0.3325, 0.0141], ["Si", 0.1664, 0.6657, 0.0547], ["Si", 0.3332, 0.9997, 0.0553], ["Si", 0.1658, 0.1664, 0.0549], ["Si", 0.333, 0.5003, 0.0544], ["Si", 0.5006, 0.8338, 0.0541], ["Si", 0.4994, 0.3334, 0.0556], ["Si", 0.6678, 0.6683, 0.0548], ["Si", 0.8337, 0.9998, 0.0546], ["Si", 0.6657, 0.1663, 0.0564], ["Si", 0.8333, 0.5, 0.0559], ["Si", 0.0, 0.833, 0.0551], ["Si", 0.001, 0.3333, 0.0553], ["C", 0.1667, 0.5, 0.0691], ["C", 0.3333, 0.8333, 0.0691], ["C", 0.1667, 1.0, 0.0691], ["C", 0.3333, 0.3333, 0.0691], ["C", 0.5, 0.6667, 0.0691], ["C", 0.5, 0.1667, 0.0691], ["C", 0.6667, 0.5, 0.0691], ["C", 0.8333, 0.8333, 0.0691], ["C", 0.6667, 1.0, 0.0691], ["C", 0.8333, 0.3333, 0.0691], ["C", 0.0, 0.6667, 0.0691], ["C", 0.0, 0.1667, 0.0691], ["Si", 0.1667, 0.5, 0.1108], ["Si", 0.3333, 0.8333, 0.1108], ["Si", 0.1667, 1.0, 0.1108], ["Si", 0.3333, 0.3333, 0.1108], ["Si", 0.5, 0.6667, 0.1108], ["Si", 0.5, 0.1667, 0.1108], ["Si", 0.6667, 0.5, 0.1108], ["Si", 0.8333, 0.8333, 0.1108], ["Si", 0.6667, 1.0, 0.1108], ["Si", 0.8333, 0.3333, 0.1108], ["Si", 0.0, 0.6667, 0.1108], ["Si", 0.0, 0.1667, 0.1108], ["C", 0.1667, 0.6667, 0.1247], ["C", 0.3333, 0.0, 0.1247], ["C", 0.1667, 0.1667, 0.1247], ["C", 0.3333, 0.5, 0.1247], ["C", 0.5, 0.8333, 0.1247], ["C", 0.5, 0.3333, 0.1247], ["C", 0.6667, 0.6667, 0.1247], ["C", 0.8333, 0.0, 0.1247], ["C", 0.6667, 0.1667, 0.1247], ["C", 0.8333, 0.5, 0.1247], ["C", 0.0, 0.8333, 0.1247], ["C", 0.0, 0.3333, 0.1247], ["Si", 0.1667, 0.6667, 0.1662], ["Si", 0.3333, 0.0, 0.1662], ["Si", 0.1667, 0.1667, 0.1662], ["Si", 0.3333, 0.5, 0.1662], ["Si", 0.5, 0.8333, 0.1662], ["Si", 0.5, 0.3333, 0.1662], ["Si", 0.6667, 0.6667, 0.1662], ["Si", 0.8333, 0.0, 0.1662], ["Si", 0.6667, 0.1667, 0.1662], ["Si", 0.8333, 0.5, 0.1662], ["Si", 0.0, 0.8333, 0.1662], ["Si", 0.0, 0.3333, 0.1662], ["C", 1.0, 0.5, 0.1799], ["C", 0.1667, 0.8333, 0.1799], ["C", 0.0, 0.0, 0.1799], ["C", 0.1667, 0.3333, 0.1799], ["C", 0.3333, 0.6667, 0.1799], ["C", 0.3333, 0.1667, 0.1799], ["C", 0.5, 0.5, 0.1799], ["C", 0.6667, 0.8333, 0.1799], ["C", 0.5, 1.0, 0.1799], ["C", 0.6667, 0.3333, 0.1799], ["C", 0.8333, 0.6667, 0.1799], ["C", 0.8333, 0.1667, 0.1799], ["Si", 1.0, 0.5, 0.2216], ["Si", 0.1667, 0.8333, 0.2216], ["Si", 0.0, 0.0, 0.2216], ["Si", 0.1667, 0.3333, 0.2216], ["Si", 0.3333, 0.6667, 0.2216], ["Si", 0.3333, 0.1667, 0.2216], ["Si", 0.5, 0.5, 0.2216], ["Si", 0.6667, 0.8333, 0.2216], ["Si", 0.5, 1.0, 0.2216], ["Si", 0.6667, 0.3333, 0.2216], ["Si", 0.8333, 0.6667, 0.2216], ["Si", 0.8333, 0.1667, 0.2216], ["C", 0.1667, 0.6667, 0.2355], ["C", 0.3333, 0.0, 0.2355], ["C", 0.1667, 0.1667, 0.2355], ["C", 0.3333, 0.5, 0.2355], ["C", 0.5, 0.8333, 0.2355], ["C", 0.5, 0.3333, 0.2355], ["C", 0.6667, 0.6667, 0.2355], ["C", 0.8333, 0.0, 0.2355], ["C", 0.6667, 0.1667, 0.2355], ["C", 0.8333, 0.5, 0.2355], ["C", 0.0, 0.8333, 0.2355], ["C", 0.0, 0.3333, 0.2355], ["H", 0.1667, 0.6667, 0.259], ["H", 0.3333, 0.0, 0.259], ["H", 0.1667, 0.1667, 0.259], ["H", 0.3333, 0.5, 0.259], ["H", 0.5, 0.8333, 0.259], ["H", 0.5, 0.3333, 0.259], ["H", 0.6667, 0.6667, 0.259], ["H", 0.8333, 0.0, 0.259], ["H", 0.6667, 0.1667, 0.259], ["H", 0.8333, 0.5, 0.259], ["H", 0.0, 0.8333, 0.259], ["H", 0.0, 0.3333, 0.259], ["O", 0.7503, 0.0896, 0.8577], ["O", 0.2023, 0.1936, 0.8997], ["O", 0.0613, 0.2676, 0.7788], ["O", 0.5203, 0.5098, 0.9645], ["O", 0.6571, 0.3903, 0.8576], ["Y", 0.9282, 0.2548, 0.8235], ["O", 0.517, 0.0034, 0.6414], ["O", 0.9161, 0.1734, 0.7075], ["N", 0.5555, 0.7007, 0.6829], ["O", 0.6513, 0.5007, 0.7953], ["O", 0.0216, 0.464, 0.7906], ["Y", 0.1504, 0.2463, 0.735], ["Y", 0.6014, 0.5606, 0.8371], ["B", 0.1077, 0.4173, 0.7758], ["N", 0.4198, 0.6343, 0.8221], ["B", 0.5892, 0.6946, 0.6521], ["Y", 0.3168, 0.7301, 0.7858], ["O", 0.1599, 0.3402, 0.6397], ["O", 0.7096, 0.8133, 0.8307], ["N", 0.0101, 0.6903, 0.6996], ["Y", 0.9193, 0.8066, 0.7229], ["N", 0.9779, 0.1981, 0.887], ["O", 0.7897, 0.3325, 0.6905], ["B", 0.2988, 0.9414, 0.8404], ["N", 0.2588, 0.7959, 0.8329], ["Y", 0.2049, 0.4011, 0.8794], ["Y", 0.3229, 0.489, 0.672], ["N", 0.1384, 0.7825, 0.7659], ["O", 0.4101, 0.8515, 0.7415], ["B", 0.2949, 0.5127, 0.8254], ["O", 0.2582, 0.2866, 0.6931], ["O", 0.7349, 0.0978, 0.9107], ["N", 0.6877, 0.8488, 0.9588], ["O", 0.322, 0.2325, 0.7645], ["O", 0.3359, 0.6838, 0.9611], ["Y", 0.5257, 0.8704, 0.9364], ["O", 0.1599, 0.5588, 0.8948], ["O", 0.4213, 0.5117, 0.9009], ["O", 0.3267, 0.6672, 0.6404], ["N", 0.6976, 0.8274, 0.6386], ["O", 0.8707, 0.8712, 0.6795], ["Y", 0.3777, 0.3473, 0.9367], ["B", 0.8155, 0.1261, 0.8845], ["B", 0.5341, 0.6484, 0.8945], ["O", 0.8906, 0.4284, 0.8458], ["O", 0.7619, 0.1407, 0.7864], ["B", 0.6098, 0.0672, 0.7865], ["O", 0.3461, 0.1751, 0.641], ["O", 0.5861, 0.0094, 0.7069], ["O", 0.6687, 0.6676, 0.8891], ["N", 0.0025, 0.9804, 0.961], ["O", 0.977, 0.9771, 0.6361], ["O", 0.1123, 0.0244, 0.723], ["Y", 0.5228, 0.1655, 0.6725], ["O", 0.9691, 0.4734, 0.9641], ["Y", 0.7016, 0.2754, 0.9349], ["Y", 0.3313, 0.0319, 0.7387], ["Y", 0.214, 0.7551, 0.6724], ["N", 0.2183, 0.5096, 0.7564], ["Y", 0.7739, 0.9236, 0.7886], ["O", 0.8998, 0.6844, 0.8405], ["Y", 0.1675, 0.9807, 0.9312], ["O", 0.5429, 0.1254, 0.7711], ["Y", 0.1266, 0.6351, 0.9365], ["O", 0.3223, 0.1588, 0.9646], ["O", 0.8137, 0.4404, 0.7523], ["O", 0.4373, 0.0228, 0.8543], ["N", 0.1703, 0.3921, 0.8314], ["Y", 0.819, 0.5355, 0.6728], ["B", 0.0463, 0.1106, 0.893], ["O", 0.1596, 0.5255, 0.693], ["Y", 0.7366, 0.9865, 0.6782], ["B", 0.6136, 0.6421, 0.7011], ["Y", 0.9389, 0.128, 0.9407], ["O", 0.5199, 0.5561, 0.6387], ["O", 0.2209, 0.0187, 0.8385], ["Y", 0.9781, 0.3334, 0.6703], ["O", 0.8202, 0.4131, 0.8968], ["N", 0.9145, 0.8181, 0.7761], ["B", 0.7866, 0.4083, 0.8676], ["O", 0.8131, 0.1858, 0.9668], ["O", 0.5463, 0.9306, 0.7989], ["Y", 0.44, 0.216, 0.8694], ["O", 0.4991, 0.2486, 0.9159], ["O", 0.3089, 0.9871, 0.6903], ["N", 0.9674, 0.9626, 0.8997], ["O", 0.1771, 0.8326, 0.9641], ["Y", 0.8729, 0.5529, 0.8002], ["O", 0.8398, 0.6484, 0.964], ["O", 0.8444, 0.7067, 0.638], ["Y", 0.7394, 0.2199, 0.7343], ["Y", 0.5216, 0.8652, 0.8471], ["Y", 0.0761, 0.6592, 0.8645], ["B", 0.8534, 0.8445, 0.6484], ["Y", 0.8094, 0.7696, 0.9311], ["O", 0.3906, 0.3464, 0.8417], ["Y", 0.0528, 0.5678, 0.7348], ["O", 0.5096, 0.7651, 0.8924], ["O", 0.1579, 0.8547, 0.6383], ["O", 0.6614, 0.8989, 0.7428], ["Y", 0.161, 0.0596, 0.6731], ["Y", 0.2185, 0.2089, 0.8098], ["O", 0.5298, 0.2295, 0.7201], ["B", 0.0366, 0.8141, 0.7738], ["O", 0.0944, 0.777, 0.9058], ["O", 0.6609, 0.3521, 0.6402], ["N", 0.6739, 0.5815, 0.7158], ["O", 0.1584, 0.3169, 0.9616], ["B", 0.5482, 0.9099, 0.7311], ["O", 0.9754, 0.0675, 0.819], ["O", 0.9879, 0.5151, 0.641], ["Y", 0.9266, 0.8918, 0.8501], ["O", 0.8322, 0.1531, 0.6404], ["O", 0.5146, 0.033, 0.9632], ["Y", 0.5736, 0.3993, 0.7526]]}, "structure_after_r2scan": {"lattice_angstrom": [[9.228, 5.328, 0.0], [-9.228, 5.328, 0.0], [0.0, 0.0, 45.451]], "sites_fractional": [["Si", 0.9979, 0.5026, 0.6046], ["Si", 0.1657, 0.8375, 0.603], ["Si", 0.9971, 0.998, 0.6], ["Si", 0.1643, 0.3335, 0.6033], ["Si", 0.3313, 0.6667, 0.6042], ["Si", 0.3345, 0.1666, 0.6048], ["Si", 0.5028, 0.5071, 0.6012], ["Si", 0.6705, 0.8337, 0.6008], ["Si", 0.5012, 0.9982, 0.6048], ["Si", 0.665, 0.3345, 0.6049], ["Si", 0.8358, 0.672, 0.6008], ["Si", 0.83, 0.1634, 0.6043], ["C", 0.1655, 0.668, 0.5902], ["C", 0.3358, 0.0018, 0.5898], ["C", 0.1669, 0.1668, 0.5902], ["C", 0.3321, 0.5004, 0.5894], ["C", 0.5004, 0.8322, 0.59], ["C", 0.4994, 0.336, 0.5906], ["C", 0.6684, 0.6675, 0.587], ["C", 0.8329, 0.0021, 0.588], ["C", 0.6659, 0.1678, 0.5905], ["C", 0.8317, 0.5013, 0.5902], ["C", 0.0008, 0.8347, 0.5872], ["C", 0.997, 0.3337, 0.5904], ["Si", 0.1664, 0.6667, 0.5482], ["Si", 0.3341, 0.0004, 0.5482], ["Si", 0.1671, 0.1666, 0.5479], ["Si", 0.3328, 0.5001, 0.5477], ["Si", 0.4996, 0.8331, 0.548], ["Si", 0.4998, 0.3334, 0.5481], ["Si", 0.6668, 0.6665, 0.5465], ["Si", 0.8328, 0.0007, 0.547], ["Si", 0.6665, 0.1669, 0.5484], ["Si", 0.8329, 0.4999, 0.548], ["Si", 0.0004, 0.8333, 0.5466], ["Si", 0.999, 0.3334, 0.5483], ["C", 0.1667, 0.5, 0.5338], ["C", 0.3333, 0.8333, 0.5338], ["C", 0.1667, 1.0, 0.5338], ["C", 0.3333, 0.3333, 0.5338], ["C", 0.5, 0.6667, 0.5338], ["C", 0.5, 0.1667, 0.5338], ["C", 0.6667, 0.5, 0.5338], ["C", 0.8333, 0.8333, 0.5338], ["C", 0.6667, 1.0, 0.5338], ["C", 0.8333, 0.3333, 0.5338], ["C", 0.0, 0.6667, 0.5338], ["C", 0.0, 0.1667, 0.5338], ["Si", 0.1667, 0.5, 0.4921], ["Si", 0.3333, 0.8333, 0.4921], ["Si", 0.1667, 1.0, 0.4921], ["Si", 0.3333, 0.3333, 0.4921], ["Si", 0.5, 0.6667, 0.4921], ["Si", 0.5, 0.1667, 0.4921], ["Si", 0.6667, 0.5, 0.4921], ["Si", 0.8333, 0.8333, 0.4921], ["Si", 0.6667, 1.0, 0.4921], ["Si", 0.8333, 0.3333, 0.4921], ["Si", 0.0, 0.6667, 0.4921], ["Si", 0.0, 0.1667, 0.4921], ["C", 0.1667, 0.6667, 0.4783], ["C", 0.3333, 0.0, 0.4783], ["C", 0.1667, 0.1667, 0.4783], ["C", 0.3333, 0.5, 0.4783], ["C", 0.5, 0.8333, 0.4783], ["C", 0.5, 0.3333, 0.4783], ["C", 0.6667, 0.6667, 0.4783], ["C", 0.8333, 0.0, 0.4783], ["C", 0.6667, 0.1667, 0.4783], ["C", 0.8333, 0.5, 0.4783], ["C", 0.0, 0.8333, 0.4783], ["C", 0.0, 0.3333, 0.4783], ["Si", 0.1667, 0.6667, 0.4367], ["Si", 0.3333, 0.0, 0.4367], ["Si", 0.1667, 0.1667, 0.4367], ["Si", 0.3333, 0.5, 0.4367], ["Si", 0.5, 0.8333, 0.4367], ["Si", 0.5, 0.3333, 0.4367], ["Si", 0.6667, 0.6667, 0.4367], ["Si", 0.8333, 0.0, 0.4367], ["Si", 0.6667, 0.1667, 0.4367], ["Si", 0.8333, 0.5, 0.4367], ["Si", 0.0, 0.8333, 0.4367], ["Si", 0.0, 0.3333, 0.4367], ["C", 1.0, 0.5, 0.423], ["C", 0.1667, 0.8333, 0.423], ["C", 0.0, 0.0, 0.423], ["C", 0.1667, 0.3333, 0.423], ["C", 0.3333, 0.6667, 0.423], ["C", 0.3333, 0.1667, 0.423], ["C", 0.5, 0.5, 0.423], ["C", 0.6667, 0.8333, 0.423], ["C", 0.5, 1.0, 0.423], ["C", 0.6667, 0.3333, 0.423], ["C", 0.8333, 0.6667, 0.423], ["C", 0.8333, 0.1667, 0.423], ["Si", 1.0, 0.5, 0.3813], ["Si", 0.1667, 0.8333, 0.3813], ["Si", 0.0, 0.0, 0.3813], ["Si", 0.1667, 0.3333, 0.3813], ["Si", 0.3333, 0.6667, 0.3813], ["Si", 0.3333, 0.1667, 0.3813], ["Si", 0.5, 0.5, 0.3813], ["Si", 0.6667, 0.8333, 0.3813], ["Si", 0.5, 1.0, 0.3813], ["Si", 0.6667, 0.3333, 0.3813], ["Si", 0.8333, 0.6667, 0.3813], ["Si", 0.8333, 0.1667, 0.3813], ["C", 0.1667, 0.6667, 0.3675], ["C", 0.3333, 0.0, 0.3675], ["C", 0.1667, 0.1667, 0.3675], ["C", 0.3333, 0.5, 0.3675], ["C", 0.5, 0.8333, 0.3675], ["C", 0.5, 0.3333, 0.3675], ["C", 0.6667, 0.6667, 0.3675], ["C", 0.8333, 0.0, 0.3675], ["C", 0.6667, 0.1667, 0.3675], ["C", 0.8333, 0.5, 0.3675], ["C", 0.0, 0.8333, 0.3675], ["C", 0.0, 0.3333, 0.3675], ["H", 0.1667, 0.6667, 0.3439], ["H", 0.3333, 0.0, 0.3439], ["H", 0.1667, 0.1667, 0.3439], ["H", 0.3333, 0.5, 0.3439], ["H", 0.5, 0.8333, 0.3439], ["H", 0.5, 0.3333, 0.3439], ["H", 0.6667, 0.6667, 0.3439], ["H", 0.8333, 0.0, 0.3439], ["H", 0.6667, 0.1667, 0.3439], ["H", 0.8333, 0.5, 0.3439], ["H", 0.0, 0.8333, 0.3439], ["H", 0.0, 0.3333, 0.3439], ["Si", 0.995, 0.4919, 0.9994], ["Si", 0.1654, 0.8282, 0.9998], ["Si", 0.0001, 0.993, 0.9981], ["Si", 0.1669, 0.3294, 0.998], ["Si", 0.3349, 0.668, 0.9979], ["Si", 0.327, 0.1594, 1.0], ["Si", 0.5057, 0.5042, 0.9993], ["Si", 0.6705, 0.835, 0.9971], ["Si", 0.4992, 0.0034, 0.9988], ["Si", 0.665, 0.3331, 0.0095], ["Si", 0.8341, 0.6633, 0.9996], ["Si", 0.8315, 0.1685, 0.0013], ["C", 0.1649, 0.661, 0.0128], ["C", 0.3321, 0.997, 0.0136], ["C", 0.1648, 0.1641, 0.0135], ["C", 0.3343, 0.4998, 0.0118], ["C", 0.5013, 0.8352, 0.012], ["C", 0.4962, 0.331, 0.0137], ["C", 0.6694, 0.6684, 0.0134], ["C", 0.8344, 0.0008, 0.0128], ["C", 0.6642, 0.1655, 0.0151], ["C", 0.8334, 0.498, 0.0149], ["C", 0.0001, 0.8289, 0.0139], ["C", 0.0017, 0.3314, 0.0137], ["Si", 0.1666, 0.6653, 0.0547], ["Si", 0.3324, 0.9986, 0.0551], ["Si", 0.1654, 0.1656, 0.0548], ["Si", 0.3332, 0.5004, 0.0543], ["Si", 0.4999, 0.8333, 0.0542], ["Si", 0.4984, 0.3329, 0.0562], ["Si", 0.6672, 0.6681, 0.0548], ["Si", 0.8341, 0.9998, 0.0546], ["Si", 0.6659, 0.1655, 0.0568], ["Si", 0.8343, 0.5007, 0.0566], ["Si", 0.9999, 0.8331, 0.055], ["Si", 0.0016, 0.333, 0.0551], ["C", 0.1667, 0.5, 0.0691], ["C", 0.3333, 0.8333, 0.0691], ["C", 0.1667, 1.0, 0.0691], ["C", 0.3333, 0.3333, 0.0691], ["C", 0.5, 0.6667, 0.0691], ["C", 0.5, 0.1667, 0.0691], ["C", 0.6667, 0.5, 0.0691], ["C", 0.8333, 0.8333, 0.0691], ["C", 0.6667, 1.0, 0.0691], ["C", 0.8333, 0.3333, 0.0691], ["C", 0.0, 0.6667, 0.0691], ["C", 0.0, 0.1667, 0.0691], ["Si", 0.1667, 0.5, 0.1108], ["Si", 0.3333, 0.8333, 0.1108], ["Si", 0.1667, 1.0, 0.1108], ["Si", 0.3333, 0.3333, 0.1108], ["Si", 0.5, 0.6667, 0.1108], ["Si", 0.5, 0.1667, 0.1108], ["Si", 0.6667, 0.5, 0.1108], ["Si", 0.8333, 0.8333, 0.1108], ["Si", 0.6667, 1.0, 0.1108], ["Si", 0.8333, 0.3333, 0.1108], ["Si", 0.0, 0.6667, 0.1108], ["Si", 0.0, 0.1667, 0.1108], ["C", 0.1667, 0.6667, 0.1247], ["C", 0.3333, 0.0, 0.1247], ["C", 0.1667, 0.1667, 0.1247], ["C", 0.3333, 0.5, 0.1247], ["C", 0.5, 0.8333, 0.1247], ["C", 0.5, 0.3333, 0.1247], ["C", 0.6667, 0.6667, 0.1247], ["C", 0.8333, 0.0, 0.1247], ["C", 0.6667, 0.1667, 0.1247], ["C", 0.8333, 0.5, 0.1247], ["C", 0.0, 0.8333, 0.1247], ["C", 0.0, 0.3333, 0.1247], ["Si", 0.1667, 0.6667, 0.1662], ["Si", 0.3333, 0.0, 0.1662], ["Si", 0.1667, 0.1667, 0.1662], ["Si", 0.3333, 0.5, 0.1662], ["Si", 0.5, 0.8333, 0.1662], ["Si", 0.5, 0.3333, 0.1662], ["Si", 0.6667, 0.6667, 0.1662], ["Si", 0.8333, 0.0, 0.1662], ["Si", 0.6667, 0.1667, 0.1662], ["Si", 0.8333, 0.5, 0.1662], ["Si", 0.0, 0.8333, 0.1662], ["Si", 0.0, 0.3333, 0.1662], ["C", 1.0, 0.5, 0.1799], ["C", 0.1667, 0.8333, 0.1799], ["C", 0.0, 0.0, 0.1799], ["C", 0.1667, 0.3333, 0.1799], ["C", 0.3333, 0.6667, 0.1799], ["C", 0.3333, 0.1667, 0.1799], ["C", 0.5, 0.5, 0.1799], ["C", 0.6667, 0.8333, 0.1799], ["C", 0.5, 1.0, 0.1799], ["C", 0.6667, 0.3333, 0.1799], ["C", 0.8333, 0.6667, 0.1799], ["C", 0.8333, 0.1667, 0.1799], ["Si", 1.0, 0.5, 0.2216], ["Si", 0.1667, 0.8333, 0.2216], ["Si", 0.0, 0.0, 0.2216], ["Si", 0.1667, 0.3333, 0.2216], ["Si", 0.3333, 0.6667, 0.2216], ["Si", 0.3333, 0.1667, 0.2216], ["Si", 0.5, 0.5, 0.2216], ["Si", 0.6667, 0.8333, 0.2216], ["Si", 0.5, 1.0, 0.2216], ["Si", 0.6667, 0.3333, 0.2216], ["Si", 0.8333, 0.6667, 0.2216], ["Si", 0.8333, 0.1667, 0.2216], ["C", 0.1667, 0.6667, 0.2355], ["C", 0.3333, 0.0, 0.2355], ["C", 0.1667, 0.1667, 0.2355], ["C", 0.3333, 0.5, 0.2355], ["C", 0.5, 0.8333, 0.2355], ["C", 0.5, 0.3333, 0.2355], ["C", 0.6667, 0.6667, 0.2355], ["C", 0.8333, 0.0, 0.2355], ["C", 0.6667, 0.1667, 0.2355], ["C", 0.8333, 0.5, 0.2355], ["C", 0.0, 0.8333, 0.2355], ["C", 0.0, 0.3333, 0.2355], ["H", 0.1667, 0.6667, 0.259], ["H", 0.3333, 0.0, 0.259], ["H", 0.1667, 0.1667, 0.259], ["H", 0.3333, 0.5, 0.259], ["H", 0.5, 0.8333, 0.259], ["H", 0.5, 0.3333, 0.259], ["H", 0.6667, 0.6667, 0.259], ["H", 0.8333, 0.0, 0.259], ["H", 0.6667, 0.1667, 0.259], ["H", 0.8333, 0.5, 0.259], ["H", 0.0, 0.8333, 0.259], ["H", 0.0, 0.3333, 0.259], ["O", 0.7436, 0.0532, 0.8577], ["O", 0.1995, 0.1794, 0.9003], ["O", 0.0388, 0.2345, 0.7777], ["O", 0.518, 0.4981, 0.964], ["O", 0.6405, 0.3686, 0.8567], ["Y", 0.9086, 0.2228, 0.8226], ["O", 0.508, 0.9934, 0.6407], ["O", 0.9085, 0.1525, 0.7065], ["N", 0.5536, 0.6887, 0.6826], ["O", 0.6326, 0.4779, 0.7955], ["O", 0.9952, 0.4278, 0.7903], ["Y", 0.1393, 0.2246, 0.7349], ["Y", 0.571, 0.5271, 0.8362], ["B", 0.0812, 0.3846, 0.7748], ["N", 0.3932, 0.5992, 0.821], ["B", 0.5869, 0.6848, 0.6518], ["Y", 0.2979, 0.7013, 0.7834], ["O", 0.16, 0.3348, 0.6391], ["O", 0.6791, 0.7754, 0.829], ["N", 0.0085, 0.6817, 0.6987], ["Y", 0.9129, 0.7898, 0.7227], ["N", 0.9744, 0.1771, 0.8862], ["O", 0.8322, 0.3585, 0.6974], ["B", 0.2983, 0.9222, 0.8388], ["N", 0.2526, 0.7749, 0.8316], ["Y", 0.2037, 0.3809, 0.8771], ["Y", 0.3216, 0.4768, 0.6719], ["N", 0.123, 0.7548, 0.7647], ["O", 0.3982, 0.8263, 0.7391], ["B", 0.2684, 0.4772, 0.823], ["O", 0.2426, 0.269, 0.6922], ["O", 0.7348, 0.0864, 0.9101], ["N", 0.6787, 0.8397, 0.9595], ["O", 0.3099, 0.208, 0.764], ["O", 0.3382, 0.6814, 0.9613], ["Y", 0.5264, 0.8668, 0.9357], ["O", 0.1482, 0.5305, 0.8938], ["O", 0.4311, 0.4979, 0.8971], ["O", 0.3277, 0.6601, 0.6401], ["N", 0.6951, 0.8184, 0.6385], ["O", 0.8687, 0.8589, 0.6792], ["Y", 0.3792, 0.3382, 0.9352], ["B", 0.8126, 0.1034, 0.8837], ["B", 0.537, 0.6416, 0.8934], ["O", 0.8718, 0.4023, 0.8441], ["O", 0.7438, 0.1086, 0.7856], ["B", 0.5921, 0.0335, 0.7853], ["O", 0.3387, 0.165, 0.641], ["O", 0.5788, 0.9946, 0.7062], ["O", 0.6777, 0.676, 0.8885], ["N", 0.999, 0.978, 0.9609], ["O", 0.9727, 0.9706, 0.6361], ["O", 0.1054, 0.0064, 0.7226], ["Y", 0.5049, 0.147, 0.6714], ["O", 0.9723, 0.4758, 0.9639], ["Y", 0.6983, 0.2569, 0.9317], ["Y", 0.3213, 0.0114, 0.7385], ["Y", 0.2118, 0.7418, 0.672], ["N", 0.1904, 0.4786, 0.7553], ["Y", 0.7592, 0.8914, 0.7878], ["O", 0.8955, 0.6684, 0.8413], ["Y", 0.1673, 0.9703, 0.9316], ["O", 0.5258, 0.0929, 0.7701], ["Y", 0.1364, 0.6263, 0.9354], ["O", 0.3224, 0.1555, 0.9643], ["O", 0.7902, 0.4163, 0.7544], ["O", 0.4352, 0.9994, 0.8539], ["N", 0.1473, 0.3554, 0.8298], ["Y", 0.8195, 0.5264, 0.672], ["B", 0.0442, 0.0919, 0.8927], ["O", 0.1617, 0.5176, 0.6918], ["Y", 0.7337, 0.9723, 0.6788], ["B", 0.6099, 0.6277, 0.7004], ["Y", 0.9522, 0.1354, 0.9399], ["O", 0.518, 0.5468, 0.6382], ["O", 0.2317, 0.0068, 0.8354], ["Y", 0.9809, 0.3211, 0.6704], ["O", 0.8094, 0.3981, 0.8951], ["N", 0.8983, 0.7886, 0.7752], ["B", 0.7724, 0.3891, 0.8659], ["O", 0.8159, 0.1837, 0.9659], ["O", 0.529, 0.896, 0.7971], ["Y", 0.4256, 0.1879, 0.8685], ["O", 0.4938, 0.2286, 0.9151], ["O", 0.3017, 0.973, 0.6901], ["N", 0.9685, 0.9458, 0.9006], ["O", 0.1716, 0.8223, 0.964], ["Y", 0.8554, 0.5273, 0.8007], ["O", 0.8363, 0.6435, 0.9646], ["O", 0.8425, 0.6991, 0.6375], ["Y", 0.7294, 0.2006, 0.7352], ["Y", 0.5007, 0.8325, 0.8454], ["Y", 0.0727, 0.6445, 0.864], ["B", 0.8497, 0.8353, 0.6481], ["Y", 0.8053, 0.7694, 0.9333], ["O", 0.3656, 0.3159, 0.8425], ["Y", 0.0265, 0.5358, 0.7315], ["O", 0.5001, 0.7494, 0.8927], ["O", 0.1558, 0.8465, 0.6384], ["O", 0.6508, 0.8763, 0.7409], ["Y", 0.149, 0.0392, 0.673], ["Y", 0.1968, 0.172, 0.8094], ["O", 0.5277, 0.2142, 0.7191], ["B", 0.0214, 0.7855, 0.7734], ["O", 0.1284, 0.7793, 0.904], ["O", 0.6607, 0.338, 0.6411], ["N", 0.6713, 0.5655, 0.7145], ["O", 0.1628, 0.3177, 0.9613], ["B", 0.538, 0.8889, 0.7295], ["O", 0.9532, 0.0296, 0.8194], ["O", 0.9866, 0.5044, 0.6409], ["Y", 0.8808, 0.8547, 0.8534], ["O", 0.8258, 0.1466, 0.6407], ["O", 0.5166, 0.0305, 0.963], ["Y", 0.5642, 0.3834, 0.7517]]}, "definitions": "The barrier for holes is the channel's valence edge less the insulator's, and that for electrons is the insulator's conduction edge less the channel's. By our own rule, the glass's valence edge passes over one filled level for every 20 anions, which in oxides usually puts it 0.2 to 0.7 eV under the highest, and with nitrogen can put it further. Its conduction edge passes over up to as many empty levels that are spread over fewer than ten atoms.", "run_times": ["r²SCAN and HSE06 on the channel's crystal (8 atoms): 8 s on 16 vCPUs (Intel Xeon).", "melt, quench and vibrations of the glass with PET-MAD, 6 runs (111 atoms): 1,964 to 2,758 s each on 4 vCPUs (AMD EPYC).", "r²SCAN relaxation of the glass in the DFT code, 6 runs (111 atoms): 169 to 713 s each on 16 vCPUs (Intel Xeon).", "levels of the glass in the DFT code, once with HSE06 and twice with dielectric-dependent PBE0, 6 runs (111 atoms): 288 to 372 s each on 16 vCPUs (Intel Xeon).", "melt and quench of the insulator on the channel with PET-MAD, 10 runs (283 atoms): 841 to 4,399 s each on 16 vCPUs (AMD EPYC, Intel Xeon).", "r²SCAN relaxation of the stack in the DFT code, 10 runs (379 atoms): 277 to 618 s each on 16 vCPUs (Intel Xeon)."]}